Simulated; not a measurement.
{"what": "Modifying a surface, as before an etch: NH₂ replaced by Br, on GaN(10-10), with one NH₂ on each top Ga and one H on each top N", "coverage": "4 exchanges in the cell, which is 4.1 per nm², or 2/3 for each (1×1) cell of the unreconstructed face", "series": "The coverage changes, through 1, 2, 4 and 6 in the cell.", "method": "Plane-wave PAW DFT in our DFT code, with a smooth cutoff centred on 570 eV, a Γ-centred 2×2 mesh, a dipole correction, and Gaussian smearing of 0.02 eV, extrapolated to zero. Slabs and gases were relaxed in r²SCAN+rVV10. RPBE, rev-vdW-DF2 and HSE06 are single points on the r²SCAN+rVV10 structures and lattice, and of those only rev-vdW-DF2 has dispersion. The cell keeps the untreated lattice, so a modified layer can be strained. Energies have no zero-point, thermal or spin–orbit terms, and none is a barrier. Each slab's energy had a search for lower electronic states, spin-polarised ones included (a lighter one in HSE06). Each gas is the lowest of a few shapes, in each functional's own lowest spin, which needn't be the measured ground state.", "starting_surface": "Ga₄₈H₃₆N₆₀, over 98.6 Å². The slab was cut from the bulk crystal, with 4 bilayers and the same ending on its back. That and the lowest 2 bilayers are held. The best arrangements from annealing with the learned potential PET-MAD-S were at most 0.01 eV lower in DFT.", "search": "Basin hopping with short anneals, on the learned potentials PET-MAD-XS and PET-MAD-S (1.6), which have no spin, tried 6,856 structures, with the added atoms on the surface, in its bonds and beneath it. The lowest structures on like materials, at a lower coverage (repeated at other sites) and with other added elements were also tried here, first on a learned potential. The surface's own atoms could move, but none was added or lost beyond the exchange, which fixes only the net composition. A structure didn't count if a molecule had come off (but for a hydride that hydrogen bonds hold), if two like added atoms had bonded, if one lay among the held atoms, or if it stood over 6 Å above the starting top. DFT calculated 16 of them and relaxed 8, with PET-MAD-S choosing the optimiser's steps. The lowest in this cell needn't be the real surface's form, nor one that it can reach.", "known_errors": "This surface's values haven't been checked against measurements. On elemental metals, r²SCAN+rVV10 overbound 14 measured adatoms by a mean 12% of their bonds (0.41 eV), and RPBE erred by 5%. Against nine measured enthalpies of reactions among main-group gases, the bare electronic energies were off by a mean 2% (0.16 eV) in r²SCAN+rVV10, 8% in RPBE, 5% in rev-vdW-DF2 and 2% in HSE06. Against four of tungsten's fluorides, which also lack spin–orbit coupling, r²SCAN+rVV10 overbound by a mean 7% (0.9 eV). Removal energies haven't been checked against measurements, and aren't etch rates. They can jump by several eV between coverages, with how well the hole heals. Of about 1,600 whose remaining atoms another calculation also reached, a fifth were over 10% lower with the rest in its lowest known form. RPBE's removal energies can be far below the others'. In one test each on Si, TiN and HfO₂, relaxing the slabs in RPBE at its own volume raised them by 1, 5 and 19% (up to 0.65 eV), which closed under a fifth of that difference. A second search, twice as hard and from another seed, ended over 0.05 eV a cell above or below the first in 3 of 78 plain overlayers, and in 33 of 76 rebuilt layers. Those 33 differed by a median 3% of the mean reaction energy (0.04 eV), and four by over 10%. On the same structures and one k-point, VASP differed from our DFT code by a mean 0.7% in both 173 reaction energies (0.01 eV) and 100 removal energies (0.03 eV).", "lowest_structure_in_r²SCAN+rVV10": "The added atoms lie on the surface, and break none of its back bonds. Formed, and still on the surface: 2 NH₃ (2 bonded to an atom of the surface).", "reaction_energies_eV (negative is downhill)": [{"reaction": "NH₂(surface) + HBr(g) → Br(surface) + NH₃(g)", "mean_from_the_starting_surface": {"r²SCAN+rVV10": -1.08, "RPBE": -0.97, "rev-vdW-DF2": -1.02, "HSE06": -1.04}, "methods_on_its_sign": "they agree", "mean_from_2_to_4_in_the_cell": {"r²SCAN+rVV10": -0.96, "RPBE": -0.86, "rev-vdW-DF2": -0.91, "HSE06": -0.91}}, {"reaction": "NH₂(surface) + 1/2 Br₂(g) → Br(surface) + 1/2 N₂(g) + H₂(g)", "mean_from_the_starting_surface": {"r²SCAN+rVV10": -0.61, "RPBE": -0.64, "rev-vdW-DF2": -0.62, "HSE06": -0.48}, "methods_on_its_sign": "they agree"}], "taking_off_an_atom": {"about": "The energy to take one atom of the surface into the gas, alone or with ligands from within 5 Å. PET-MAD-S ranked up to 12 unlike atoms that have enough within that reach, mostly with only their own and the nearest others, and DFT relaxed what the easiest of those left behind. That had no further search, so each value is an upper bound on its reaction's energy in this cell. A lone atom was taken from a modified site. Bonds and moves are net changes, since a like atom can drop into the hole. Only these products were tried.", "from_this_surface": [{"leaves_as": "GaBr₃(g)", "its_unpaired_electrons_in_r²SCAN+rVV10": 0, "energy_eV": {"r²SCAN+rVV10": 9.09, "RPBE": 6.28, "rev-vdW-DF2": 8.22, "HSE06": 8.14}, "methods_on_the_sign": "they agree", "bonds_cut": {"Ga–N": 4, "Ga–Br": 3}, "its_ligands": "It had none of its 3 ligands, and took 3 from other atoms.", "atoms_tried": 1, "largest_move_of_the_rest_Å": 1.6}]}, "the_modified_layer": {"about": "All in r²SCAN+rVV10, as means over each group. For the surface's own atoms, two numbers are the values before and after the modification. Bonds are judged by distance. A back bond joins two of the starting surface's atoms, other than H and terminal groups, and counts as broken once it's 25% longer or another atom has gone into it. ICOHP (more negative for a stronger covalent bond, and not a bond energy) and the bond order ICOBI come from our DFT code's own, still provisional projection, and compare only between bonds of the same elements. Bader's charges are left out where their basins are in doubt. Löwdin's depend on the projection, and show only trends.", "added_atoms": [{"atoms": "4 Br, bonded to 1 Ga", "height_over_those_Å": 2.31, "Bader_charge_e": -0.59, "Löwdin_charge_e": -0.25, "Br–Ga": {"length_Å": 2.372, "ICOHP_eV": -5.76, "ICOBI": 0.79}}], "lowest_and_highest_added_atom_over_the_starting_top_Å": [-0.23, -0.23], "mean_distance_to_the_nearest_like_added_atom_Å": {"Br": 3.34}, "the_surface's_atoms": [{"atoms": "4 Ga, bonded to 1 Br of the added atoms", "rise_Å": -0.07, "Bader_charge_e": [1.69, 1.62], "change_of_Löwdin_charge_e": -0.11, "back_bonds_an_atom": {"before": 3.0, "kept": 3.0}, "kept_back_bonds": {"to": "N", "length_Å": [1.954, 1.928], "ICOHP_eV": [-5.46, -5.69], "ICOBI": [0.643, 0.68]}}], "broken_back_bonds_in_the_cell": 0}, "levels_eV": {"about": "The edges are the highest filled and lowest empty levels on the mesh, from the vacuum over the top face. The whole slab's are often states of its untreated back, so the upper half's take only levels with a third or more of their weight above about the starting slab's middle, and can jump by 1 eV or more as a level crosses that share. They are a thin slab's, which may be surface states, and aren't the bulk's ionisation energy or electron affinity.", "edges": {"r²SCAN+rVV10": {"before": {"whole_slab": [-5.07, -2.49], "upper_half": [-5.35, -2.49]}, "after": {"whole_slab": [-5.91, -3.34], "upper_half": [-6.08, -3.34]}}, "HSE06": {"before": {"whole_slab": [-5.7, -2.14], "upper_half": [-5.94, -2.14]}, "after": {"whole_slab": [-6.53, -2.99], "upper_half": [-6.64, -2.99]}}}, "rise_of_the_vacuum_level_over_the_held_atoms'_potential": {"r²SCAN+rVV10": 0.85, "RPBE": 0.8, "rev-vdW-DF2": 0.81, "HSE06": 0.83}}, "other_structures": {"others_that_r²SCAN+rVV10_relaxed_to_within_0.01_to_0.2_eV_a_cell": 2, "some_with_other_sites_or_bonds (which needn't be the next lowest)": [{"r²SCAN+rVV10_energy_above_this_one_eV_a_cell": 1.23, "added_atoms": "4 Br bonded to 1 Ga. Broken bonds of the surface's own: 2. New ones: 2."}]}, "structure": {"about": "Relaxed in r²SCAN+rVV10, in Cartesian Å, and without its 96 deepest atoms.", "cell": [[10.845, 0.0, 0.0], [-4.937, 9.095, 0.0], [0.0, 0.0, 34.0]], "added": ["Br 3.14 4.03 15.83", "Br 8.55 1.07 15.83", "Br 6.08 5.62 15.83", "Br 0.68 8.57 15.83"], "others": ["H -0.22 1.99 15.79", "H -2.70 6.53 15.79", "H -1.22 7.33 15.79", "H 1.26 2.78 15.78", "N -1.87 6.77 15.24", "N 0.60 2.22 15.24", "H -1.39 5.89 14.95", "H 1.07 1.34 14.95", "H 4.34 1.98 14.44", "H 4.67 8.05 14.44", "H 7.14 3.50 14.44", "H 1.87 6.53 14.44", "N -0.76 4.73 13.53", "N 1.71 0.18 13.53", "Ga 8.23 1.52 13.52", "Ga 5.76 6.07 13.52", "Ga 0.47 9.08 13.52", "Ga 2.94 4.54 13.52", "Ga 0.13 3.09 13.51", "Ga -2.34 7.63 13.51", "N 4.50 1.70 13.47", "N 4.82 7.76 13.47", "N 7.29 3.21 13.47", "N 2.03 6.24 13.47", "N 7.12 0.20 12.65", "N 4.65 4.75 12.65", "Ga -2.41 4.57 12.64", "Ga 0.27 6.02 12.64", "Ga 2.74 1.48 12.64", "Ga 0.06 0.02 12.64", "N 7.45 6.25 12.63", "N -0.60 7.77 12.63", "N 1.87 3.22 12.63", "N 9.92 1.70 12.63", "Ga 5.57 3.05 12.60", "Ga 3.10 7.60 12.60"]}, "run_times": ["r²SCAN+rVV10 relaxation of the starting surface in our DFT code, with other functionals' single points (144 atoms): 1,325 s on 16 vCPUs (Intel Xeon).", "r²SCAN+rVV10 relaxations of a gas in our DFT code, with other functionals' single points, 6 runs (2 to 4 atoms): 29 to 321 s each on 8 vCPUs (AMD EPYC, Intel Xeon).", "r²SCAN+rVV10 relaxations with the treatment undone, in our DFT code (144 atoms): 606 s on 16 vCPUs (AMD EPYC).", "HSE06 single points in our DFT code, from r²SCAN+rVV10's states, 2 runs (136 to 144 atoms): 49 to 64 s each on one H100.", "basin hopping on the learned potentials PET-MAD-XS and PET-MAD-S (1.6), 2 runs (136 atoms): 1,550 to 1,644 s each on 16 vCPUs (AMD EPYC, Intel Xeon).", "r²SCAN+rVV10 relaxations of a coverage's candidates in our DFT code, with other functionals' single points (136 atoms): 2,412 s on 16 vCPUs (Intel Xeon).", "relaxations with a learned potential, and not DFT, 2 runs (136 atoms): 1 s each on one shared H100.", "r²SCAN+rVV10 relaxations of the surfaces that products leave behind, in our DFT code, with other functionals' single points (132 atoms): 807 s on 16 vCPUs (AMD EPYC 9755)."]}